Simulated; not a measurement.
{"formula": "Li4SeO5", "space_group": "C2/c", "property": "point defect", "of": {"defect": "interstitial Li"}, "method": {"name": "HSE06 supercell at one k-point, with the atoms held where r²SCAN left them after a search in PBEsol, and corrected for its size", "program": "VASP 6.6.1, with our DFT code for the band gap and the permittivities, and pydefect 0.10.1 for the correction"}, "notes": ["Charges from +1 to −1 were calculated, in a supercell of 80 atoms whose images lie 9.7 Å apart. There, at one mean-value k-point, away from Γ, VASP relaxed seven defect structures with PBEsol, and then, with r²SCAN, the best at each charge that the defect held. A relaxation stops, often at its first step in the second functional, once it is predicted to gain under 4 meV more in the first or 8 meV in the second, and that gain is counted. One that runs out of steps may have up to 50 meV left. The size correction (after Kumagai and Oba) uses a static permittivity of 5.8 to 12.8 by axis.", "Only its likeliest places were calculated, so a lower one may have been missed. Only the nearest neighbours are listed, so longer bonds may be left out.", "The remaining notes are on the crystal's structure and ground state.", "The gap in r²SCAN is typically 20 to 30% too narrow, by our tests."], "caution": "Some of these results are doubtful; see the notes after them.", "structure": {"cell": {"a": 8.692, "b": 5.725, "c": 7.797, "beta": 98.22}, "sites": [["Li", "8f", 0.1063, 0.1717, 0.4432], ["Li", "8f", 0.1984, 0.3354, 0.1464], ["Se", "4e", 0, 0.6714, 0.25], ["O", "4e", 0, 0.3711, 0.25], ["O", "8f", 0.0889, 0.1785, 0.9265], ["O", "8f", 0.178, 0.3288, 0.6596]], "relaxed_in": "r²SCAN", "starting_structure": "a calculated one from the Materials Project"}, "values": {"host_band_gap_eV": 4.81, "stable_charges": [1, 0], "further_charges_may_be_stable": true, "transition_levels": [{"charges": "+1/0", "above_valence_band_eV": 3.86, "below_conduction_band_eV": 0.95}]}, "ground_state": {"method": "r²SCAN", "program": "our DFT code", "energy_above_hull_meV_per_atom": 0, "magnetic_order": "none"}, "notes_on_the_results": {"notes": ["VASP then ran HSE06 on three of the defect's structures and on the perfect cell, with the atoms held. Those are the states that were stable in r²SCAN or might become so, and the hybrid hasn't tested any other charge. The valence-band top is the perfect cell's highest level, moved by r²SCAN's step from its k-point to the true top, and the gap of 4.8 eV is HSE06's by our DFT code.", "The study in r²SCAN has these doubts. A charge more negative than 0 would be unusual for this defect, and isn't counted. Whether a charge more negative than 0 is stable isn't known, since that turns on an energy that this method can't give. The hybrid ran only on its structures, so a level beside a charge of −1 isn't settled here either.", "As the Fermi level rises through the gap, the defect's charge seems to go from +1 to 0, then −1. (+1/0) lies 3.86 eV above the valence-band top and 0.95 eV below the conduction-band bottom. (0/−1) isn't settled, and came out 3.86 eV above the valence-band top and 0.95 eV below the conduction-band bottom.", "Counting from the valence-band top, the study from r²SCAN's energies, in the same gap, has (+1/0) at 3.60 eV; (0/−1) at 3.80 eV. Not all of that study's levels are settled.", "At a charge of +1, it has 6 O at 1.94 to 2.27 Å and 4 Li at 2.19 to 2.36 Å. At a charge of 0, with one unpaired electron and 80% of the atoms' spin on three O and one Se, it has 6 O at 1.96 to 2.32 Å and 4 Li at 2.25 to 2.33 Å. At a charge of −1, it has 5 O at 1.91 to 2.22 Å and 2 Li at 2.17 to 2.25 Å.", "At a charge of −1, HSE06 leaves a force of 0.7 eV/Å, net of any in the perfect cell, on an atom, so that state might gain up to some tenths of an eV by relaxing.", "At a charge of −1 the defect has more electrons than its kind usually holds. The extra electrons may be trapped on the host's atoms beside it, and no run shows whether they would be lower if trapped far away.", "HSE06 often makes so wide a gap too narrow, by a few tenths of an eV or, in the widest, by over 2 eV, so levels may lie further from one edge or both than is given, and one just inside the true gap may be missed.", "The remaining notes are on the crystal's structure and ground state.", "Learned potentials relaxed some other structures of this formula and put them higher, and DFT didn't calculate them, so one may still be lower."], "on_the_method": {"known_error": "This sort of defect wasn't checked systematically, but donors' levels deeper than 0.1 eV were 0.3 eV from measured ones on average, and anion vacancies' 0.5 eV."}}, "run_times": {"this_property": ["Our DFT code, r²SCAN single point (20 atoms, 48 k-points): 14 s on 4 vCPUs (Intel Xeon Platinum 8175M).", "Our DFT code, HSE06 single point with band energies (20 atoms, 30 k-points, bands at 2 k-points): 23 s on 16 vCPUs (AMD EPYC).", "Our DFT code, r²SCAN single point with band energies (20 atoms, 108 k-points, bands at 4 k-points): 7 s on 4 vCPUs (AMD EPYC).", "Our DFT code, r²SCAN DFPT Γ-point phonons, permittivity and Born charges with their ground state (20 atoms, 48 k-points, further k-points of its own for the field's response): 25 s on 16 vCPUs (AMD EPYC).", "pydefect, finite-size charge corrections, 9 runs: 2 to 3 s each on 4 vCPUs, summing to 23 s.", "Its runs, timed or not, include those on the perfect crystal, and the semilocal search for the defect's structures."]}}